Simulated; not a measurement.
{"formula": "Ca5AgGa2", "space_group": "I4/mcm", "property": "optical response and colour of a metal", "method": {"name": "r²SCAN", "program": "dft", "known_error": "In our tests on 21 metals, its reflectance near 633 nm missed the measured one by 4 percentage points in the median, but by 19 to 28 in copper, TiN and AuAl₂, and in an earlier test by 38 in VN."}, "notes": ["The spectrum is that of independent particles, without local fields or spin–orbit coupling. The free electrons' damping isn't calculated, but taken as 0.1 eV. The transitions between bands are smeared by 0.1 eV, and their lifetimes, which would smooth peaks and dips, are left out.", "A reflectance is a flat surface's at normal incidence, and the colour is that of its mirror reflection in daylight. They and ε are means over polarisations. The film is free-standing and has that mean ε, and the sunlight is AM1.5G. The sphere is far smaller than the wavelength, and a value for a range is a mean over photon energy.", "The lowest plasmon is taken as the first energy at which ε₁ rises through zero with an ε₂ under 2, or under 5 if that zero is sharp. The strongest peak of energy loss can lie far higher. Over 8 eV ε₁ often grazes zero, so the plasmon can be many eV wide, and another zero could have counted. Its energy hasn't been tested against measurement."], "values": {"unscreened_plasma_energy_of_free_electrons_eV": 2.34, "least_unscreened_plasma_energy_over_polarisations_eV": 2.12, "polarisation_of_plasmon_and_onset": "along c", "lowest_plasmon_eV": 10.46, "interband_onset_eV": null, "reflectance_percent": {"450 nm": 64, "550 nm": 68, "633 nm": 66, "650 nm": 65}, "permittivity_at_633_nm": {"ε1": -10, "ε2": 14}, "interband_ε2": {"0.5 eV": 81, "0.75 eV": 41, "1 eV": 26, "1.25 eV": 20, "1.5 eV": 25, "2 eV": 13, "3 eV": 2.8, "5 eV": 4.9}, "plasmonic_quality_−ε1/ε2_at_633_nm": 0.74, "colour_CIELAB": {"L*": 86, "a*": -3, "b*": 2, "C*": 4}, "sunlight_absorbed_by_an_opaque_piece_percent": 35, "daylight_through_a_10_nm_film_percent": 38, "width_of_hyperbolic_range_eV": 0.0, "absorption_of_a_small_sphere_in_water_um2_per_um3": {"400 to 700 nm": 42, "700 to 1350 nm": 6.1}, "mean_interband_ε2_from_800_to_2500_nm": 34}, "structure": {"cell": {"a": 8.051, "c": 14.5}, "sites": [["Ca", "4c", 0, 0, 0], ["Ca", "16l", 0.171, 0.671, 0.1406], ["Ag", "4a", 0, 0, 0.25], ["Ga", "8h", 0.3829, 0.8829, 0]], "relaxed_in": "r²SCAN", "starting_structure": "a calculated one from the Alexandria database"}, "ground_state": {"method": "r²SCAN", "program": "dft", "energy_above_hull_meV_per_atom": 15, "magnetic_order": "none"}, "notes_on_the_results": {"notes": ["The free electrons' plasma energy is 2.34 eV (2.1 across c and 2.7 along c). The plasmon is given for light polarised along c, where the crystal conducts best. That polarisation's ε₁ first rises through zero at 4.05 eV, but with an ε₂ of 2.0 that is too damped to count as a plasmon. With such a loss a zero counts only if its width is under a fifth of its energy, and this one's width is 0.85 eV. The lowest zero that is sharp, or has little loss, is the plasmon at 10.46 eV.", "Up to 8 eV, the mean ε₂ of the transitions between bands has a local peak of 5.3 at 5.2 eV. For light polarised along c, the ε₂ of the transitions between bands is already over 1 at 0.3 eV, the lowest energy that is looked at, so no onset is given. A clear window, in which it stays under 1 just above the plasmon, is looked for only where the plasmon lies under 5 eV.", "At 633 nm, depending on the polarisation, it reflects 68% across c and 61% along c, a contrast of 7 points.", "Between 0.5 and 5 eV, a small sphere of it in water absorbs with its most prominent peak at 3.15 eV, where its cross-section for each volume is 144 μm² per μm³ and ε is −3.6 + 2.0i for the polarisation that absorbs most. The sphere's plasmon needs ε₁ near −3.5 and a small ε₂.", "From 3.60 eV to 4.05 eV, ε₁ is negative for one polarisation and positive for another, and that is the widest of several such stretches. But to count as hyperbolic it has to be larger in size than ε₂ in both, and no such range is 0.05 eV wide. Within that stretch it comes nearest at 3.92 eV, where ε is 1.0 + 2.9i across c and −0.47 + 2.3i along c."]}, "run_times": {"this_property": ["r²SCAN single point with independent-particle optics (16 atoms, 147 k-points, 274 bands, k·p interpolation between the k-points): 2.7 min on 4 vCPUs (AMD EPYC)."]}}